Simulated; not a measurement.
{"formula": "ZnWO4", "space_group": "P2/c", "property": "the elastic constants, and the bulk, shear and Young's moduli", "method": {"name": "small strains, starting from the crystal as relaxed in BEEF-vdW", "program": "VASP 6.6.1", "run_in": "BEEF-vdW", "as_run": ["VASP strained the relaxed crystal, in BEEF-vdW."], "by_quantity": ["bulk modulus: BEEF-vdW, Hill's mean"], "in_general": "The cell is strained slightly along each independent direction, its atoms are relaxed, and the elastic constants are read from the stresses, in the ground state's own method and magnetic order. The moduli are Hill's means for a dense polycrystal at 0 K. They say how a perfect crystal gives at first, and nothing of when it yields or breaks. Our DFT code, VASP or ABINIT gives the forces and stresses, and our own scripts fit the constants to them. Outside our DFT code they also relax the atoms, and they correct VASP's stress for its cutoff."}, "notes": ["VASP strained the relaxed crystal, in BEEF-vdW."], "caution": "Some of these results are doubtful; see the notes after them.", "structure": {"cell": {"a": 4.753, "b": 5.862, "c": 4.968, "beta": 90.9}, "sites": [["Zn", "2e", 0, 0.1865, 0.25], ["W", "2f", 0.5, 0.6822, 0.25], ["O", "4g", 0.2463, 0.1281, 0.5961], ["O", "4g", 0.2853, 0.3947, 0.0608]], "relaxed_in": "BEEF-vdW", "starting_structure": "a measured one from the Crystallography Open Database"}, "values": {"bulk_modulus_in_GPa": 116, "shear_modulus_in_GPa": 36, "Young's_modulus_in_GPa": 98}, "notes_on_the_results": {"notes": ["Elastic constants in GPa (atoms relaxed under strains of about 1%, x along a and y in the plane of a and b): C₁₁ = 197, C₁₂ = 68.5, C₁₃ = 100, C₂₂ = 143, C₂₃ = 97.5, C₃₃ = 257, C₄₄ = 48.2, C₅₅ = 56.4, C₆₆ = 9.8, C₁₅ = 17.9, C₂₅ = 22.8, C₃₅ = 1.3, C₄₆ = 3.3.", "A polycrystal, by Hill's mean: bulk modulus 116 GPa, shear modulus 35.9 GPa, Young's modulus 97.7 GPa, Poisson's ratio 0.36. The crystal is so anisotropic that the mean is only a rough guide, since Reuss's and Voigt's bounds put the shear modulus between 26.9 and 45.0 GPa."]}, "run_times": {"this_calculation": ["The learned potential PET-OMat, finite-difference Hessian to precondition DFT's relaxation, 9 runs (12 atoms): 9 to 13 s each on 4 vCPUs (AMD EPYC), summing to 1.8 min.", "VASP, BEEF-vdW relaxation in a fixed cell for the elastic constants, 9 runs (12 atoms, 150 k-points): from 3.6 min (2 steps) to 14 min (5 steps) on 16 vCPUs, summing to 73 min.", "Together these used 20 vCPU-hours."]}}